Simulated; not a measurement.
{"formula": "CaTi4S8", "space_group": "R-3m", "property": "magnetic ground state among collinear orders", "method": {"name": "r²SCAN", "program": "dft", "known_error": "On metals with no moment on V to Ni or in an f shell in our tests, it told rightly whether a magnet has a net moment or is an antiferromagnet in 4 of 7, gave moments to 7 of 18 that have no magnetic order, and made weak magnets' moments several times too large. Its competing phases and elements may have used any of our builds. Put on one zero, their energies agreed within 0.13 meV per atom in nine of ten, but about one magnetic run in fifty ended in another state."}, "notes": ["The moments are spins alone, and a site's is that within a sphere whose radius is about 0.4 of its atom's shortest bond.", "A label such as Ti1 counts that element's sites, in the structure's order.", "The polarisation is averaged over about 0.1 eV.", "Without a U, r²SCAN can turn an insulating sulfide or selenide with moments into a metal, as r²SCAN did GaV₄S₈ in our tests, though most such metals had no gap in HSE06 either."], "caution": "Some of these results are doubtful; see the notes after them.", "structure": {"cell": {"a": 7.248, "c": 17.287}, "sites": [["Ca", "3a", 0, 0, 0], ["Ti", "3b", 0, 0, 0.5], ["Ti", "9e", 0.5, 0, 0], ["S", "6c", 0, 0, 0.2573], ["S", "18h", 0.1548, 0.8452, 0.5833]], "relaxed_in": "r²SCAN", "starting_structure": "a calculated one from the Alexandria database"}, "values": {"magnetic_order": "ferromagnetic", "kind_of_order_is_decided_in_this_method": false, "net_moment_μB_per_formula_unit": 1.46, "magnetisation_T": 0.065, "site_moments_μB": {"Ti1": 0.32, "Ti2": 0.28}, "spin_polarisation_at_fermi_level_percent": 40, "list_of_orders": [{"order": "parallel spins", "energy_meV_per_magnetic_atom": 0}, {"order": "spins opposed in all of the Ti2–Ti2 pairs at 6.13 Å (0.3 μB on only 3/4 of the Ti)", "energy_meV_per_magnetic_atom": 1.7}, {"order": "spins opposed in 1/3 of the Ti1–Ti2 pairs at 3.56 Å and 1/3 of the Ti2–Ti2 pairs at 6.13 Å (0.2 μB on only 1/4 of the Ti)", "energy_meV_per_magnetic_atom": 5.1}]}, "ground_state": {"method": "r²SCAN", "program": "dft", "energy_above_hull_meV_per_atom": 56}, "notes_on_the_results": {"notes": ["By their coarse meshes of k-points, the list's energies can be several meV off.", "The crystal lies 56 meV per atom above another structure of this formula, one from the Materials Project in space group R-3m too but with its atoms arranged differently.", "The magnetic order is undecided, since the lowest states are too close to rank with confidence. One of them has opposed spins and no net moment, and the values are for another. DFT often gives a metal weak moments that the real one lacks, so this one's may not be real.", "This is the lowest state found from seven collinear starts. The list's distances and energies, per Ti, are from rougher runs with fewer k-points, on the structure relaxed from parallel spins. With the two compared states relaxed and with the full k-points, the best other state lies 1.1 meV per Ti higher. The list leaves out the state without moments, which lies at +6.4."]}}